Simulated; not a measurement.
{"formula": "SrTa2O6", "space_group": "Pnma", "property": "Seebeck coefficient against doping and temperature", "of": {"carriers": "electrons"}, "method": {"name": "Boltzmann equation at a constant relaxation time, on HSE06's bands with spin–orbit coupling, as our own script fitted them to its levels and r²SCAN's", "program": "The DFT code and BoltzTraP2 26.3.1", "known_error": "In our only tests with gaps over 1 eV in r²SCAN, on three oxides and TiCoSb, whose gaps reach 2.2 eV, it fell short of all 14 measured coefficients, typically by a third. Our checks add no k-points between the lines that a note describes, so a value can occasionally be off by several times what they show, above all where many bands cross near an edge, as in a supercell."}, "notes": ["Each mass is that of one parabolic band with as many electrons and the same conductivity or Seebeck coefficient.", "The values without an axis are for grains of all orientations side by side.", "While one sign of carrier conducts, the coefficient depends on how the relaxation time changes with energy, and not on its length. The second set of values has scattering in proportion to the density of states, which in doped crystals missed measurements by more, nearly always falling short, and sometimes had the wrong sign.", "Doping only moves the Fermi level in the static crystal's bands, which is crude at 10²¹ per cm³. Phonon drag and polarons are left out, and whether the crystal can be so doped or so heated isn't calculated.", "The remaining notes are on the crystal's structure and ground state.", "In a wide-gap oxide of Ti, V, Nb, Ta, Mo or W, the gap in r²SCAN is typically 0 to 15% below the measured edge of absorption, by our tests."], "caution": "Some of these results are doubtful; see the notes after them.", "values": {"net_doping_per_cm3": [1e+18, 1e+19, 1e+20, 1e+21], "seebeck_coefficient_microvolt_per_K": {"300 K": [-540, -344, -162, -54], "600 K": [-640, -442, -250, -101], "900 K": [-701, -503, -308, -138]}, "seebeck_coefficient_with_scattering_by_density_of_states_microvolt_per_K": {"300 K": [-491, -296, -119, -4], "600 K": [-579, -381, -190, -50], "900 K": [-635, -437, -244, -91]}, "seebeck_coefficient_by_axis_microvolt_per_K": {"a": {"300 K": [-535, -338, -156, -21], "600 K": [-616, -418, -224, -43], "900 K": [-656, -458, -261, -73]}, "b": {"300 K": [-544, -348, -166, -67], "600 K": [-653, -455, -265, -119], "900 K": [-720, -522, -328, -155]}, "c": {"300 K": [-533, -336, -152, -17], "600 K": [-611, -413, -218, -39], "900 K": [-649, -451, -254, -63]}}, "conductivity_over_relaxation_time_1e18_per_ohm_m_s": {"300 K": [0.025, 0.25, 2.5, 22], "600 K": [0.024, 0.24, 2.4, 21], "900 K": [0.022, 0.22, 2.2, 20]}, "conductivity_over_relaxation_time_by_axis_1e18_per_ohm_m_s": {"a": {"300 K": [0.022, 0.22, 2.1, 14], "600 K": [0.019, 0.19, 1.8, 12], "900 K": [0.015, 0.15, 1.4, 9.5]}, "b": {"300 K": [0.046, 0.46, 4.6, 48], "600 K": [0.047, 0.47, 4.7, 48], "900 K": [0.047, 0.47, 4.7, 48]}, "c": {"300 K": [0.0069, 0.068, 0.66, 3.9], "600 K": [0.0057, 0.057, 0.54, 3.2], "900 K": [0.0044, 0.044, 0.42, 2.6]}}, "fermi_level_above_the_conduction_band_bottom_eV": {"300 K": [-0.1, -0.04, 0.04, 0.22], "600 K": [-0.25, -0.13, 0.0, 0.2], "900 K": [-0.43, -0.25, -0.07, 0.18]}, "conductivity_mass_in_electron_masses": {"300 K": [1.1, 1.1, 1.1, 1.3], "600 K": [1.2, 1.2, 1.2, 1.3], "900 K": [1.3, 1.3, 1.3, 1.4]}, "seebeck_mass_in_electron_masses": {"300 K": [1.4, 1.4, 1.5, 1.8], "600 K": [1.6, 1.6, 1.6, 1.8], "900 K": [1.7, 1.7, 1.7, 1.8]}, "highest_power_factor_over_relaxation_time_1e10_W_per_m_K2_s": {"300 K": 6.8, "600 K": 21, "900 K": 38}, "doping_at_that_power_factor_per_cm3": {"300 K": 2e+20, "600 K": 8e+20, "900 K": 1e+21}, "seebeck_coefficient_at_that_power_factor_microvolt_per_K": {"300 K": -120, "600 K": -112, "900 K": -138}, "gap_of_these_bands_eV": 4.84}, "structure": {"cell": {"a": 11.044, "b": 7.638, "c": 5.625}, "sites": [["Sr", "4c", 0.0394, 0.25, 0.0378], ["Ta", "8d", 0.1426, 0.5043, 0.5354], ["O", "4c", 0.1461, 0.25, 0.4695], ["O", "4c", 0.3702, 0.25, 0.1384], ["O", "8d", 0.0242, 0.5337, 0.2819], ["O", "8d", 0.2134, 0.0489, 0.859]], "relaxed_in": "r²SCAN", "starting_structure": "a measured one from the Crystallography Open Database"}, "ground_state": {"method": "r²SCAN", "program": "dft", "energy_above_hull_meV_per_atom": 0, "magnetic_order": "none"}, "notes_on_the_results": {"notes": ["The bands are r²SCAN's, corrected by a fit to HSE06's own levels at 36 k-points. Near the edges the fit misses a point that is left out of it by about 3 meV, on average.", "The bands have a gap of 4.84 eV, against a gap of 3.80 eV in r²SCAN with spin–orbit coupling.", "Within 0.3 eV of their bottom, the conduction bands have minima at Γ (one valley) and at Γ (one valley, 0.22 eV higher).", "The sums count the calculated bands' states within 1.2 eV of the band edges, with BoltzTraP2's limit on the Fermi function's argument (fd._FD_XMAX) set to 60. For the second set, our script finds the mean squared velocity at each energy in bins of 0.005 meV, on up to eight randomly shifted k-meshes.", "BoltzTraP2 interpolated the bands from 294 k-points that symmetry leaves distinct, and misses further points near the edges by about 1 meV. The crystal's lattice planes lie up to 11.0 Å apart, so each k-point near a band edge was put on a line of 12 across the zone, at right angles to those planes. As a check, the sums were repeated with lines of half as many, and with a Fourier series that is smoother from one line to the next, each time with other random shifts. That changes the given tables of Seebeck coefficients and conductivities by 3% or less, with a coefficient's size taken as at least 86 μV/K and at most 500.", "The highest power factor is sought among the dopings of 10¹⁷ to 10²¹ per cm³ that give the coefficient the carriers' own sign, and leave the Fermi level within 0.5 eV of the gap. At 900 K it is still rising at one of those limits."]}, "run_times": {"this_property": ["r²SCAN+SOC single point with band energies, 10 runs (36 atoms, 24 k-points): from 26 s (bands at 6 k-points) to 4.4 min (bands at 45 k-points) on 16 vCPUs, summing to 13 min.", "Gaussian-process model of a hybrid's correction to the bands, 3 runs: 1 to 2 s each on 4 vCPUs (Intel Xeon), summing to 4 s.", "HSE06+SOC single point with band energies, 5 runs (36 atoms, 12 k-points, bands at 6 k-points, light settings): 2.4 to 3.3 min each on 32 vCPUs (AMD EPYC), summing to 15 min.", "BoltzTraP2, band interpolation and Boltzmann transport, 3 runs (36 atoms, 32 bands): from 25 s (198 irreducible k-points) to 26 s (294 irreducible k-points) on 4 vCPUs (Intel Xeon), summing to 76 s.", "BoltzTraP2, band interpolation and search for valleys (36 atoms, 32 bands, 122 irreducible k-points): 2 s on 4 vCPUs (Intel Xeon).", "Together these used 11 vCPU-hours."]}}